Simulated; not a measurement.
{"formula": "Ag3PtF7", "space_group": "Cm", "property": "spin–orbit splittings at the band edges", "method": {"name": "r²SCAN with spin–orbit coupling", "program": "dft", "known_error": "In our tests on 11 semiconductors with no atom heavier than tellurium, r²SCAN's split-off energies were typically 5% under the measured ones (in Carrier and Wei, arXiv:cond-mat/0403409), while its gaps are usually too narrow, and its spin splittings have had only one test against measurement (Sakano et al., arXiv:1205.3005)."}, "notes": ["The bands, and so the gap, were made self-consistent with spin–orbit coupling, with no atom moved.", "Coordinates of k are in the reciprocal axes of the conventional cell.", "The remaining notes are on the crystal's structure and ground state.", "r²SCAN puts Cu's and Ag's filled d levels too high, so such a compound's gap is typically 1 to 2 eV too narrow, and can close."], "caution": "The crystal's structure or ground state is in some doubt; see the notes after the results.", "values": {"r²SCAN_gap_without_the_coupling_eV": 1.48, "r²SCAN_gap_with_the_coupling_eV": 1.41, "valence_top_at": "near k = (0.33, 0.17, −0.5)", "conduction_bottom_at": "Γ", "valence_spin_splitting_meV": 31, "conduction_spin_splitting_meV": 0, "conduction_spin_splitting_coefficient_α_eV_Å": "under 0.05"}, "structure": {"cell": {"a": 8.013, "b": 7.73, "c": 5.826, "beta": 118.15}, "sites": [["Ag", "2a", 0, 0, 0], ["Ag", "4b", 0.0078, 0.2309, 0.4014], ["Pt", "2a", 0.5022, 0, 0.9139], ["F", "2a", -0.0004, 0, 0.6179], ["F", "2a", 0.3703, 0, 0.1242], ["F", "2a", 0.6438, 0, 0.7187], ["F", "4b", 0.1605, 0.3144, 0.1427], ["F", "4b", 0.347, 0.1829, 0.6854]], "relaxed_in": "r²SCAN", "starting_structure": "a calculated one from the Alexandria database"}, "ground_state": {"method": "r²SCAN", "program": "dft", "energy_above_hull_meV_per_atom": 22, "magnetic_order": "none"}, "notes_on_the_results": {"notes": ["Without the coupling, neither edge is a threefold level that lies clear of the other bands, so no split-off energy is given.", "Spins at the valence edge: the band's two branches lie 31 meV apart. The edge is a valley away from the k-points at which time reversal makes them meet, so it has no linear coefficient. Of such points the band comes nearest to the edge at the zone-boundary point k = (0, 0, 0.5), 20 meV lower, near which its branches part by 2αk, with α of 0.17 eV Å along [0 1 0] and next to nothing across it.", "Spins at the conduction edge: the band's two branches lie within 1 meV of each other. Near Γ they have no splitting that is linear in k, or one with a coefficient under 0.05 eV Å. The fit gives about 0.015, which is too small to be resolved here.", "The remaining notes are on the crystal's structure and ground state.", "The crystal's relaxation moved far from the starting structure."]}, "run_times": {"this_property": ["r²SCAN+SOC single point with band energies (11 atoms, 60 k-points, with a search for the band edges over many further k-points): 29 s on 16 vCPUs (AMD EPYC)."]}}